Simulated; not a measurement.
{"formula": "YMnO3", "space_group": "P2_1/m", "property": "effective masses", "method": {"name": "r²SCAN+U without spin–orbit coupling or phonons, as the bare bands' conductivity masses, averaged over each edge's carriers at 300 K", "program": "The DFT code and BoltzTraP2 26.3.1"}, "notes": ["A carrier's mass is the harmonic mean over directions.", "The distance to the next band is the least at one k-point, among the states within 0.1 eV of the edge.", "The moments are held in their order, which a real crystal may have lost at 300 K. Another order, even of nearly the same energy, can halve or double a heavy mass.", "Values are capped at 50 mₑ. A heavier mass is only rough, and the interpolation's noise can make it far too light.", "These masses can depend strongly on the U, and with the same U two codes differed by a quarter in one of our tests. Real carriers in such a crystal may hop as small polarons, which are left out.", "Coordinates of k are in the reciprocal axes of the conventional cell.", "The remaining notes are on the crystal's structure and ground state.", "In our tests on oxides, the gap in r²SCAN with a U missed measured ones by 0.5 eV on average, and was about as often too wide as too narrow.", "r²SCAN+U can choose the wrong magnetic order, or give one to a crystal that really has none."], "caution": "Some of these results are doubtful; see the notes after them.", "structure": {"cell": {"a": 5.792, "b": 3.716, "c": 6.079, "beta": 103.9}, "sites": [["Y", "2e", 0.0403, 0.25, 0.2543], ["Mn", "2e", 0.4932, 0.25, 0.716], ["O", "2e", 0.1579, 0.25, 0.6443], ["O", "2e", 0.4709, 0.25, 0.333], ["O", "2e", 0.8121, 0.25, 0.8939]], "relaxed_in": "r²SCAN+U (U = 1.7 eV on Mn)", "starting_structure": "a calculated one from the Alexandria database"}, "values": {"electron_mass_mₑ": 1.1, "electron_masses_by_direction_mₑ": {"along b": 0.39, "at 3° from c": 15, "at 3° from the normal to the bc plane": "over 50"}, "electron_density_of_states_mass_mₑ": 6.1, "effective_density_of_conduction_states_at_300_K_per_cm3": 3.8e+20, "conduction_bottom_at": "zone-boundary point k = (0.5, 0, 0)", "distance_to_the_next_conduction_band_of_its_spin_eV": 1.69, "hole_mass_mₑ": 7.1, "hole_masses_by_direction_mₑ": {"at 10° from the normal to the bc plane": 5.5, "along b": 7.1, "at 10° from c": 10}, "hole_density_of_states_mass_mₑ": 12, "effective_density_of_valence_states_at_300_K_per_cm3": 1e+21, "valence_top_at": "near k = (0.01, 0.22, 0.49)", "distance_to_the_next_valence_band_of_its_spin_eV": 0.04}, "ground_state": {"method": "r²SCAN+U", "program": "dft", "energy_above_hull_meV_per_atom": 41, "magnetic_order": "antiferromagnetic"}, "notes_on_the_results": {"notes": ["Electrons, whose edge lies at the zone-boundary point k = (0.5, 0, 0): 0.39 mₑ along b, 14.6 at 3° from c and 63 at 3° from the normal to the bc plane, with a harmonic mean of 1.13. Their density-of-states mass, with all bands and valleys, is 6.09 mₑ. At the edge's own wavevector, the next band of its spin lies 1.87 eV higher. Among the states within 0.1 eV of the edge, that vertical distance falls to about 1.69 eV.", "The remaining notes are on the crystal's structure and ground state.", "The crystal lies 41 meV per atom above another structure of this formula, a measured one (COD 2011820) in space group P6_3cm."], "on_the_method": {"known_error": "We have no test on magnets or on bands as narrow as its holes', whose masses depend strongly on the functional and the U, and whose real carriers often hop as small polarons."}}, "run_times": {"this_property": ["r²SCAN+U single point with band energies, 6 runs (10 atoms, 300 k-points, spin-polarised): from 9 s (bands at 1 k-point) to 30 s (bands at 320 k-points) on 16 vCPUs, summing to 1.8 min.", "BoltzTraP2, band interpolation and Boltzmann transport (10 atoms, 8 bands, 631 irreducible k-points): 10 s on 4 vCPUs (Intel Xeon).", "Together these used 30 vCPU-minutes."]}}